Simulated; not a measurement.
{"formula": "Sr3Cu2Zn9", "space_group": "Immm", "property": "electric field gradients and quadrupole couplings", "method": {"name": "r²SCAN", "program": "dft", "known_error": "In our tests on 74 crystals, 83 quadrupole couplings of various elements lay typically 10% from the measured ones, and within 25% four times in five, though small ones can be far off."}, "notes": ["The gradients are for atoms at rest. Vzz is the tensor's principal value of largest size. A coupling is the size of eQVzz/h, for the isotope's tabulated quadrupole moment Q (Stone, IAEA, INDC(NDS)-0833, 2021). A site's number counts its element's sites in the structure's order."], "caution": "Some of these results are doubtful; see the notes after them.", "values": {"sites": {"Sr1": {"Vzz_1e21_V_per_m2": -8.71, "asymmetry": 0.54, "isotope": "87Sr", "quadrupole_coupling_size_MHz": 64.3, "highest_NQR_line_MHz": 10.5}, "Sr2": {"Vzz_1e21_V_per_m2": 6.55, "asymmetry": 0.45, "isotope": "87Sr", "quadrupole_coupling_size_MHz": 48.3, "highest_NQR_line_MHz": 7.92}, "Cu": {"Vzz_1e21_V_per_m2": 3.98, "asymmetry": 0.2, "Vzz_axis": "along b", "isotope": "63Cu", "quadrupole_coupling_size_MHz": 21.2, "highest_NQR_line_MHz": 10.6}, "Zn1": {"Vzz_1e21_V_per_m2": 6.06, "asymmetry": 0.32, "isotope": "67Zn", "quadrupole_coupling_size_MHz": 17.9, "highest_NQR_line_MHz": 5.26}, "Zn2": {"Vzz_1e21_V_per_m2": 3.99, "asymmetry": 0.44, "isotope": "67Zn", "quadrupole_coupling_size_MHz": 11.8, "highest_NQR_line_MHz": 3.41}, "Zn3": {"Vzz_1e21_V_per_m2": -4.89, "asymmetry": 0.96, "isotope": "67Zn", "quadrupole_coupling_size_MHz": 14.4, "highest_NQR_line_MHz": 3.84}}}, "structure": {"cell": {"a": 4.32, "b": 10.467, "c": 12.48}, "sites": [["Sr", "2a", 0, 0, 0], ["Sr", "4i", 0, 0, 0.3077], ["Cu", "4h", 0, 0.2378, 0.5], ["Zn", "2d", 0.5, 0, 0.5], ["Zn", "8l", 0, 0.2863, 0.1049], ["Zn", "8l", 0, 0.3116, 0.3123]], "relaxed_in": "r²SCAN", "starting_structure": "a calculated one from the Alexandria database"}, "ground_state": {"method": "r²SCAN", "program": "dft", "energy_above_hull_meV_per_atom": 45, "magnetic_order": "none"}, "notes_on_the_results": {"notes": ["By Löwdin's projections, Cu's d orbitals hold 9.81 electrons, and dxy + dx²−y² − (dxz + dyz)/2 − dz² is −0.03, with z along the axis of Vzz. These counts move charge from anions to cations, so they compare only between sites with like neighbours, and to about 0.03 electron. A positive imbalance makes Vzz more positive, but uneven p orbitals, which aren't counted, often outweigh it.", "At Sr1, Sr2, Zn1, Zn2 and Zn3, a coarser mesh of k-points may change the gradient by up to a quarter, or by 0.04 × 10²¹ V/m² where it is small.", "Where the asymmetry is near 1, Vzz's sign and axis say little.", "The remaining notes are on the crystal's structure and ground state.", "The crystal's relaxation moved far from the starting structure."]}, "run_times": {"this_property": ["r²SCAN single point with electric field gradients, 2 runs (14 atoms): 18 s (324 k-points) and 24 s (648 k-points) on 16 vCPUs (AMD EPYC).", "r²SCAN single point (14 atoms, 324 k-points): 23 s on 16 vCPUs (AMD EPYC).", "Together these used 17 vCPU-minutes."]}}